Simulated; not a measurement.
{"formula": "SrNb4O6", "space_group": "P4/mmm", "property": "a calculation that gave no result", "of": {"calculation": "a search for hops corrected by DFT", "settings": {"ion": "O", "by": "interstitial", "directions": 1}}, "method": {"name": "a search for hops corrected by DFT, for the crystal as relaxed in r²SCAN", "program": "UPET 0.3.1, and the DFT code"}, "caution": "The crystal's structure or ground state is in some doubt; see the notes after the results.", "structure": {"cell": {"a": 4.172, "c": 16.238}, "sites": [["Sr", "2g", 0, 0, 0.125], ["Nb", "1c", 0.5, 0.5, 0], ["Nb", "1d", 0.5, 0.5, 0.5], ["Nb", "2h", 0.5, 0.5, 0.2485], ["Nb", "4i", 0, 0.5, 0.3685], ["O", "2e", 0, 0.5, 0.5], ["O", "2f", 0, 0.5, 0], ["O", "2g", 0, 0, 0.3738], ["O", "2h", 0.5, 0.5, 0.119], ["O", "4i", 0, 0.5, 0.2378]], "relaxed_in": "r²SCAN", "starting_structure": "a calculated one from the Materials Project"}, "ground_state": {"method": "r²SCAN", "program": "dft", "energy_above_hull_meV_per_atom": 12, "magnetic_order": "none"}, "notes_on_the_results": {"notes": ["No barrier is given for interstitial O, since one candidate hop's saddle wasn't reached or wasn't sought, and the learned potential's rough energy halfway along it leaves open that this hop gives a lower path. The search ran in the learned potential PET-MAD, in a supercell of 88 atoms that repeats every 8.3 Å, with the crystal's lattice held. The interstitial is neutral, since the crystal is a metal. In PET-MAD the perfect supercell is slightly unstable: relaxed from small random shifts, its atoms end up to 0.13 Å from their sites, and its energy falls by 1.9 meV per atom, or 0.17 eV in all. The hops are those of the distorted supercell, with one of each kind standing for the rest. As the potential relaxes it in this supercell, without DFT, the interstitial can rest in several forms. Form A is a pair of O atoms 2.29 Å apart that share one O2 site. Form B, which is 0.15 eV higher, is at (0.50, 0.50, 0.38), with 6 Nb at 2.22 to 2.29 Å and 12 O at 2.87 to 3.23 Å. Form C, which is 0.34 eV higher, is a pair of O atoms 2.17 Å apart that share one O4 site. In r²SCAN, form A is the lowest, and form C is 0.81 eV higher and form B is 1.15 eV higher. Energies are counted from the interstitial's lowest form, and the potential's values, in the same supercell, are in brackets. Those values, all of the potential's other figures below and the lengths of the hops come from structures that the potential relaxed and DFT didn't. The interstitial's hop calculated in r²SCAN is one from form A to form A, in which 3 atoms move together, by 1.19, 1.05 and 1.05 Å, with its saddle at 0.38 eV (0.38). The potential's own energies, on structures that it relaxed and DFT didn't, give 0.38 eV in this supercell. Taken as they stand, DFT's give a path in the ab plane at 0.38 eV. That figure fails a check, so it may be far off, and doesn't count as a value. The potential's own figures are also in doubt, since the interstitial's forms shift against each other by 0.31 eV between supercells of 88 and 176 atoms. Within one search, any second potential only recalculates the energies, with no atom moved, and its figures aren't given here.", "The remaining notes are on the crystal's structure and ground state.", "Another structure of this formula, in space group P4/mmm too but with its atoms arranged differently, lies 7 meV per atom below the crystal."]}, "run_times": {"this_calculation": ["The learned potential PET-MAD, relaxations and nudged elastic bands for an interstitial's hops, then single points of the smaller cell in PET-OMat (89 atoms, at least 16 paths, minima and saddles relaxed again with 177 atoms): 2.1 h on 16 vCPUs (AMD EPYC).", "The learned potential PET-MAD, finite-difference Hessian to precondition DFT's steps, 4 runs (89 atoms): 2.6 to 2.9 min each on 4 vCPUs (AMD EPYC), summing to 11 min.", "r²SCAN single point, 14 runs (89 atoms, 75 k-points): 3.4 to 5.6 min each on 16 vCPUs (AMD EPYC), summing to 61 min.", "Together these used 51 vCPU-hours."]}}